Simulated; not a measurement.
{"formula": "Y2IrAgAl4", "space_group": "Amm2", "property": "Mössbauer parameters", "of": {"nucleus": "193Ir"}, "method": {"name": "r²SCAN", "program": "dft", "known_error": "These runs use's own PAW data, which differ from the ground state's."}, "notes": ["Spin–orbit coupling is left out, which can move the gradients at and beside Ir. In our tests it moved some heavy elements' by next to nothing, and Bi's in Bi₂Se₃ by over half."], "values": {"sites": {"Ir": {"isomer_shift_mm_per_s": 0.69, "quadrupole_splitting_mm_per_s": 1.79, "Vzz_1e21_V_per_m2": 11.6, "asymmetry": 0.15, "Vzz_axis": "along a"}}}, "structure": {"cell": {"a": 6.953, "b": 4.27, "c": 10.383}, "sites": [["Y", "2a", 0, 0, 0], ["Y", "2b", 0.5, 0, 0.1412], ["Ir", "2a", 0, 0, 0.2796], ["Ag", "2b", 0.5, 0, 0.8585], ["Al", "4c", 0.1886, 0, 0.7154], ["Al", "4c", 0.2981, 0, 0.4244]], "relaxed_in": "r²SCAN", "starting_structure": "a calculated one from the Open Quantum Materials Database"}, "ground_state": {"method": "r²SCAN", "program": "dft", "energy_above_hull_meV_per_atom": 61, "magnetic_order": "none"}, "notes_on_the_results": {"notes": ["The parameters are for atoms at rest. Velocities are for the γ ray of 73 keV. The splitting has the sign of eQVzz, for the ground level's tabulated quadrupole moment Q of +751 mb (Stone, IAEA, INDC(NDS)-0833, 2021).", "By Löwdin's projections in the DFT code, Ir's d orbitals hold 8.16 electrons, and dxy + dx²−y² − (dxz + dyz)/2 − dz² is +0.07, with z along the axis of Vzz. These counts move charge from anions to cations, so they compare only between sites with like neighbours, and to about 0.03 electron. A positive imbalance makes Vzz more positive, but uneven p orbitals, which aren't counted, often outweigh it.", "The isomer shift is against Ir metal, from the density at the nucleus by a straight line that is fitted to the measured shifts of 7 sites. So few sites make the known error itself unsure, and five of them are complex ions, which we calculated in salts of our own choice."]}, "run_times": {"this_property": ["r²SCAN single point with electric field gradients (8 atoms, 2,700 k-points): 3.8 min on 4 vCPUs (Intel Xeon).", "r²SCAN single point with electric field gradients on a coarser k-mesh as a check (8 atoms, 1,344 k-points): 49 s on 4 vCPUs (Intel Xeon).", "r²SCAN single point (8 atoms, 576 k-points): 29 s on 4 vCPUs (AMD EPYC).", "Together these used 20 vCPU-minutes."]}}